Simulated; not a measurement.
{"formula": "SrAcAl3O7", "space_group": "Cmm2", "property": "electric field gradients and quadrupole couplings", "method": {"name": "r²SCAN", "program": "dft", "known_error": "In our tests on 74 crystals, 83 quadrupole couplings of various elements lay typically 10% from the measured ones, and within 25% four times in five, though small ones can be far off."}, "notes": ["The gradients are for atoms at rest. Vzz is the tensor's principal value of largest size. A coupling is the size of eQVzz/h, for the isotope's tabulated quadrupole moment Q (Stone, IAEA, INDC(NDS)-0833, 2021). A site's number counts its element's sites in the structure's order.", "We haven't compared a gradient at Ac with measurement, so the known error doesn't cover it.", "The values leave out spin–orbit coupling.", "The remaining notes are on the crystal's structure and ground state.", "The gap in r²SCAN is typically 20 to 30% too narrow, by our tests."], "caution": "Some of these results are doubtful; see the notes after them.", "structure": {"cell": {"a": 11.136, "b": 11.365, "c": 5.302}, "sites": [["Sr", "4d", 0.16, 0, 0], ["Al", "4c", 0.25, 0.25, 0.4847], ["Al", "4d", 0.355, 0, 0.4529], ["Al", "4e", 0, 0.1395, 0.525], ["Ac", "4e", 0, 0.3347, 0.9828], ["O", "2a", 0, 0, 0.6581], ["O", "2b", 0, 0.5, 0.3207], ["O", "4d", 0.3615, 0, 0.7803], ["O", "4e", 0, 0.1424, 0.1988], ["O", "8f", 0.1243, 0.2109, 0.6704], ["O", "8f", 0.2077, 0.3743, 0.3038]], "relaxed_in": "r²SCAN", "starting_structure": "a guess, made by putting other elements into another crystal's structure, and relaxing or resizing it with learned potentials"}, "values": {"sites": {"Sr": {"Vzz_1e21_V_per_m2": -6.97, "asymmetry": 0.33, "isotope": "87Sr", "quadrupole_coupling_size_MHz": 51.4, "highest_NQR_line_MHz": 8.49}, "Al1": {"Vzz_1e21_V_per_m2": 1.14, "asymmetry": 0.28, "Vzz_axis": "along c", "isotope": "27Al", "quadrupole_coupling_size_MHz": 4.05, "highest_NQR_line_MHz": 1.2}, "Al2": {"Vzz_1e21_V_per_m2": -1.81, "asymmetry": 0.62, "Vzz_axis": "towards a neighbouring O", "isotope": "27Al", "quadrupole_coupling_size_MHz": 6.4, "highest_NQR_line_MHz": 1.8}, "Al3": {"Vzz_1e21_V_per_m2": -1.79, "asymmetry": 0.48, "Vzz_axis": "towards a neighbouring O", "isotope": "27Al", "quadrupole_coupling_size_MHz": 6.36, "highest_NQR_line_MHz": 1.83}, "Ac": {"Vzz_1e21_V_per_m2": -38.2, "asymmetry": 0.28}, "O1": {"Vzz_1e21_V_per_m2": 1.61, "asymmetry": 0.74, "isotope": "17O", "quadrupole_coupling_size_MHz": 0.997, "highest_NQR_line_MHz": 0.275}, "O2": {"Vzz_1e21_V_per_m2": -1.53, "asymmetry": 0.91, "isotope": "17O", "quadrupole_coupling_size_MHz": 0.949, "highest_NQR_line_MHz": 0.255}, "O3": {"Vzz_1e21_V_per_m2": 2.11, "asymmetry": 0.52, "isotope": "17O", "quadrupole_coupling_size_MHz": 1.31, "highest_NQR_line_MHz": 0.375}, "O4": {"Vzz_1e21_V_per_m2": 1.81, "asymmetry": 0.43, "isotope": "17O", "quadrupole_coupling_size_MHz": 1.12, "highest_NQR_line_MHz": 0.324}, "O5": {"Vzz_1e21_V_per_m2": 2.16, "asymmetry": 0.82, "isotope": "17O", "quadrupole_coupling_size_MHz": 1.34, "highest_NQR_line_MHz": 0.364}, "O6": {"Vzz_1e21_V_per_m2": 2.5, "asymmetry": 0.89, "isotope": "17O", "quadrupole_coupling_size_MHz": 1.55, "highest_NQR_line_MHz": 0.417}}}, "ground_state": {"method": "r²SCAN", "program": "dft", "energy_above_hull_meV_per_atom": 0, "magnetic_order": "none"}, "notes_on_the_results": {"notes": ["By Löwdin's projections, Al1's p orbital along the axis of Vzz holds 0.39 electrons, and the two across it 0.41 each on average; Al2's p orbital along the axis of Vzz holds 0.44 electrons, and the two across it 0.40 each on average; Al3's p orbital along the axis of Vzz holds 0.44 electrons, and the two across it 0.40 each on average. These counts move charge from anions to cations, so they compare only between sites with like neighbours, and to about 0.03 electron. In our tests an imbalance of under 0.2 electron followed the gradient poorly.", "Where the asymmetry is near 1, Vzz's sign and axis say little."]}, "run_times": {"this_property": ["r²SCAN single point with electric field gradients (24 atoms, 128 k-points): 29 s on 16 vCPUs (Intel Xeon).", "r²SCAN single point (24 atoms, 128 k-points): 41 s on 16 vCPUs (Intel Xeon).", "Together these used 19 vCPU-minutes."]}}